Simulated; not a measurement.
{"formula": "HfNbO4", "space_group": "I4_1md", "property": "surface energy and band edges", "of": {"face": "(3 1 0)", "terminations": ["2 O, with HfNb at 1.29 Å beneath it as cut", "2 O, with 2 O at 0.21 Å, HfNb at 0.43 Å and 2 O at 0.86 Å beneath it as cut"]}, "method": {"name": "r²SCAN on a slab", "program": "dft", "known_error": "Magnets with a gap are untested, and on ten faces of other crystals ionisation energies were on average 0.8 eV too low in r²SCAN and 0.4 eV off in HSE06, and up to 1.7 and 1.1 too low."}, "notes": ["The slab was started in the crystal's magnetic order, and no other was tried at the face.", "The moments are sizes, for each element's outermost atoms, however deep those lie. Each is within a sphere whose radius is about 0.4 of its atom's shortest bond, so a change in that bond at the face changes the value by that alone.", "The cut isn't flat, but goes round some atoms.", "The cut breaks 5.8 Hf–O (2.07 Å) and 5.8 Nb–O (2.00 Å) bonds per nm², for the two new faces together.", "The slab's two sides differ, so its energy and stress are their means, and any pair of numbers is in the order of the terminations.", "The slab's atoms weren't shaken in DFT, so any distortion that orders the orbitals at the face may have been missed. In our tests with a U on six faces whose ions have a choice of orbitals, shaking lowered two surface energies, by 12 and 23%.", "The slab is bare and stoichiometric. A learned potential (PET-OMat) chose its cut and starting positions, from which r²SCAN relaxed it, with its middle held. A reconstruction may have been missed.", "The values leave out spin–orbit coupling.", "The remaining notes are on the crystal's structure and ground state.", "r²SCAN can choose the wrong magnetic order, or give one to a crystal that really has none."], "caution": "Some of these results are doubtful; see the notes after them.", "values": {"mean_surface_energy_J_per_m2": 1.13, "ionisation_energy_eV": [4.22, 4.07], "electron_affinity_eV": [3.92, 3.77], "mean_tensile_surface_stress_averaged_over_directions_N_per_m": 1.3, "outer_atoms_move_out_from_slab_middle_A": [{"O": {"least": -0.16, "greatest": -0.02}}, {"O": 0.22}], "moment_within_spheres_of_topmost_atoms_μB": [{"Nb": 0.35}, {"Nb": 0.28}], "their_moment_within_spheres_in_the_crystal_μB": [{"Nb": 0.45}, {"Nb": 0.46}]}, "structure": {"cell": {"a": 6.786, "c": 6.414}, "sites": [["Hf", "4a", 0, 0, 0], ["Nb", "4a", 0, 0, 0.5034], ["O", "8b", 0, 0.2944, 0.4991], ["O", "8b", 0, 0.3047, 0.0039]], "relaxed_in": "r²SCAN", "starting_structure": "a calculated one from the Alexandria database", "slab": {"atoms": 192, "thickness_A": 17.2, "surface_cell": {"a": 11.19, "b": 12.83, "gamma": 106.6}}}, "ground_state": {"method": "r²SCAN", "program": "dft", "energy_above_hull_meV_per_atom": 87, "magnetic_order": "antiferromagnetic"}, "notes_on_the_results": {"notes": ["Those differ slightly, which adds to the error of any difference between the runs, and can by itself fail a check.", "HSE06 wasn't run on this slab, and so gives no band edges, but it gives the crystal a gap of 1.52 eV.", "The remaining notes are on the crystal's structure and ground state.", "Against the structure on which the magnetic orders were first compared, the lowest one's relaxation strains the crystal by up to 1.0% and shifts atoms by up to 0.07 Å.", "Without a U, the gap in r²SCAN of a compound with moments on an open d shell can be several times too narrow."]}, "run_times": {"this_property": ["The learned potential PET-OMat, first guess at the structure, which DFT may not use (24 atoms): 9 s on 4 vCPUs (Intel Xeon).", "The learned potential PET-OMat, screening and relaxations of candidate slabs, 5 runs: from 9 s (at most 96 atoms) to 4.4 min (at most 190 atoms, 3 faces) on 16 vCPUs, summing to 12 min.", "r²SCAN relaxation in a fixed cell (72 atoms, 9 k-points, spin-polarised, cell with vacuum, 10 steps): 11 s on one H100 GPU.", "r²SCAN relaxation in a fixed cell, 6 runs (spin-polarised, cell with vacuum): from 4.0 min (120 atoms, 4 k-points, 8 steps) to 23 min (192 atoms, 4 k-points, 7 steps) on 16 vCPUs, summing to 61 min.", "r²SCAN single point, 9 runs (spin-polarised): from 52 s (72 atoms, 4 k-points, cell with vacuum) to 18 min (192 atoms, 9 k-points, cell with vacuum) on 16 vCPUs, summing to 56 min.", "r²SCAN single point, 2 runs (24 atoms, 120 k-points, spin-polarised): 3.3 to 4.0 min each on 4 vCPUs (Intel Xeon 6975P-C).", "r²SCAN single point with band energies, 4 runs (spin-polarised): from 26 s (24 atoms, 75 k-points, bands at 1 k-point) to 34 min (192 atoms, 9 k-points, bands at 14 k-points, cell with vacuum) on 16 vCPUs (Intel Xeon), summing to 59 min.", "r²SCAN single point with band energies (24 atoms, 30 k-points, bands at 1 k-point, spin-polarised): 51 s on 4 vCPUs (Intel Xeon).", "HSE06 single point with band energies (24 atoms, 30 k-points, bands at 6 k-points, spin-polarised): 2.3 min on 16 vCPUs (AMD EPYC).", "HSE06 single point, 2 runs (72 atoms, spin-polarised, cell with vacuum): 9.7 min (4 k-points) and 20 min (6 k-points) on 16 vCPUs (Intel Xeon).", "r²SCAN single point (192 atoms, 9 k-points, spin-polarised, cell with vacuum): 2.1 h on 32 vCPUs (Intel Xeon).", "Together these used 125 vCPU-hours and 11 s of an H100.", "These runs were for 3 cuts of its faces together."]}}